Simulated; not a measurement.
{"film": "amorphous Ga–Zn oxide (Ga:Zn = 5:1)", "defect": "one added H", "method": "Plane-wave PAW DFT in VASP 6.6.1, with the potentials In_d, Ga_d_GW, Zn, O and H, at 450 eV, in a periodic amorphous cell of about 72 metal atoms, made self-consistent at the one k-point (¼, ¼, ¼). Each run begins with a rough one in PBEsol, which in a charged cell gives a BRMIX warning, as it starts from neutral atoms. Every run is a single point at a structure that r²SCAN relaxed in our DFT code, in a cell that a learned potential had quenched. A defect's structure is a minimum from a search about one site. It needn't be the lowest there, nor its charge the stable one. The cell has one defect for about 100 O, and a uniform background cancels any charge. Its O are matched to the perfect film's by the least movement, which also names any vacant site, and a distance from the defect is from the nearest of that site and its H. r²SCAN and LAK are meta-GGAs, and HSE06 is a screened hybrid. A shift is a core electron's binding energy, as XPS sees it, less its element's mean in the perfect cell. An initial-state shift has no hole, and is that of the depth of r²SCAN's 1s level, for the metals too. A shift with the hole comes from the cost in total energy of taking an electron from one atom's O 1s, In 3d, Ga 2p or Zn 2p shell and out of the cell, while the valence electrons relax, without spin, and the atoms and the other core electrons are held. That cost less the 1s level's depth is set against its mean over eight O, or two atoms of that metal, drawn at random from the perfect cell, and the difference is added to the initial-state shift. A defect's cell is aligned with the perfect one on the levels of the half of the atoms that lie furthest from the defect. The atoms described are any hydroxyl's O, the nearest metal to any H on metal and, where electrons are trapped, the nearby metal or pair of metals whose spheres gain most s electrons in r²SCAN. Beside an H, those must also match the metals that hold the electrons in our DFT code. If that leaves no O or no metal, the most changed one is added, which is that within 4 Å whose 1s level the defect moves most, up or down. In, Ga and Zn count as bonded to O within 2.65, 2.35 and 2.5 Å, and to H within 2.45, 2.2 and 2.25, and H to O within 1.3.", "film's_making": "The film is modelled by 8 cubic, periodic and stoichiometric cells of 174 atoms, with no surface and no hydrogen of their own. A learned potential cooled each from a melt, at 10 K/ps from 1,900 to 700 K, at no pressure. r²SCAN relaxed the cells to zero pressure, though a cube keeps a shear stress of about 1 GPa, and aged them: it put a vacancy (neutral, and +2) or a proton at each O, or a hydride beside each metal atom, relaxed, undid that and relaxed again, and kept any form that was over 0.04 eV lower with no O–O or metal–metal bond. A wider search can still find lower ones. A sputtered or ALD film isn't made so, and its structure may differ.", "known_errors": "An initial-state shift can have the wrong sign beside a defect: in our first 450 or so defects, r²SCAN's hole added 0.4 to 1.0 eV at a hydroxyl, and took 0.3 to 1.0 eV from a metal with trapped electrons, 0.2 ± 0.1 from a hydride's metal and 0.1 ± 0.2 from an O beside a vacancy. Beside a charged defect that was alone, with no free carriers, the shifts would be roughly 0.2 eV higher for each positive charge and lower for each negative one, which can be 100% of them, and that isn't added. The few drawn atoms leave the zero of the shifts with a hole unsure by about 0.04 eV, or 8% of a shift of 0.5 eV. In five defects' cells, a cutoff of 600 eV or four k-points moved r²SCAN's shifts by at most 0.01 eV, or 2% of their mean size. Between gases, such shifts were within about 5% of those of PySCF with all electrons, though each metal had only two or three gases. No larger cell was tried, and no second code has repeated a film.", "lab_check": "Against hydroxyls' measured O 1s shifts in eight crystalline hydroxides and oxyhydroxides, r²SCAN's were 14% (0.16 eV) off on average, mostly too small, which passes our bar of 25%. LAK's and HSE06's were 12% off. In amorphous InGaZnO₄, ZnGa₂O₄ and ZnAl₂O₄, seven separations of O 1s from a metal's line, less the same in that metal's own oxide, were 92% (0.23 eV) off in r²SCAN, which misses that bar, though the sources themselves scatter by 0.1 to 0.3 eV. The shifts of metal–metal bonds in GaSe and InSe had the right sign and were 33% too small, but are too few for a test. No shift at a vacancy or a hydride was checked.", "series": "XPS shifts: added H atoms in amorphous Ga–Zn oxide (Ga:Zn = 5:1)", "cell": {"name": "cell 4, site 147", "atoms_with_no_defect": "Ga60 Zn12 O102", "side_Å": 12.78, "film's_density_g/cm³": 5.2}, "charge": "−1", "hydrogen_is": "a hydroxyl", "atoms_within_4_Å_of_the_defect_or_described_below,_by_their_numbers_in_this_cell,_xyz_in_Å": "H 174: 0.00 0.00 0.00; O 158: 0.45 0.49 0.72; O 146: -1.09 -0.28 -1.21; Ga 26: 0.54 2.19 0.00; Ga 17: -2.46 -0.25 0.12; Ga 0: -0.66 -2.17 -1.18; Zn 66: 0.22 -0.40 2.64; O 73: -1.86 -2.09 0.34; Ga 57: -1.01 0.95 -2.56; O 112: -0.57 2.65 -1.42; O 141: 0.85 1.09 -2.78; O 92: 0.71 -1.80 -2.59; O 147: 2.37 2.18 -0.39; O 162: 1.56 -2.06 1.97; Ga 25: -2.39 1.17 2.04; O 94: 0.65 -3.36 -0.58; Ga 9: 3.46 0.63 -0.65; O 140: -1.00 1.09 3.26; Ga 39: 1.82 -0.44 -3.14; O 110: -1.27 -1.66 3.04; O 121: 0.75 3.39 1.38; Ga 7: 2.94 -0.91 2.26; O 74: 1.97 0.27 3.26; Ga 28: -1.76 -3.00 1.92; O 156: 3.35 -0.42 -2.11; O 149: 3.87 -0.13 0.94", "about_this_form": ["A wider search in r²SCAN has since found a lower form at this site and charge.", "Its H is bonded as at charge +1, and metals nearby trap the two further electrons. Except in Ga-rich films with no In, such forms nearly always lie over their site's form at +1 in HSE06, even with the Fermi level at the conduction edge."], "atoms": [{"line": "O 1s of atom 158", "is": "a hydroxyl's O", "neighbours_(and_how_many_O_each_metal_has)": "Ga at 1.85 Å (4 O), Zn at 2.13 Å (5 O); H at 0.981 Å", "from_the_defect_Å": 0.98, "in_the_perfect_film": "Ga at 1.83 Å (4 O), Ga at 1.86 Å (4 O), Ga at 1.94 Å (5 O)", "moved_from_there_Å": 2.09, "initial-state_shift_in_r²SCAN_eV": 0.23, "of_which_the_change_from_the_perfect_film_eV": -0.2, "shift_with_the_hole_eV": {"r²SCAN": 0.7, "LAK": 0.83, "HSE06": 0.71}}, {"line": "Ga 2p of atom 17", "is": "a metal with a share of the trapped electrons", "neighbours": "O at 1.84, 1.91 and 1.95 Å; nearest metal Ga at 2.39 Å", "from_the_defect_Å": 2.47, "in_the_perfect_film": "O at 1.84, 1.90, 1.94, 1.95 and 2.06 Å; nearest metal Ga at 2.84 Å", "moved_from_there_Å": 0.11, "s_electrons_gained_in_r²SCAN": 0.17, "initial-state_shift_in_r²SCAN_eV": -0.06, "of_which_the_change_from_the_perfect_film_eV": -0.14, "shift_with_the_hole_eV": {"r²SCAN": -0.42, "LAK": -0.44, "HSE06": -0.47}}, {"line": "Ga 2p of atom 25", "is": "a metal with a share of the trapped electrons", "neighbours": "O at 1.85, 1.87 and 1.89 Å; nearest metal Ga at 2.39 Å", "from_the_defect_Å": 3.36, "in_the_perfect_film": "O at 1.81, 1.83, 1.86 and 1.86 Å; nearest metal Ga at 2.84 Å", "moved_from_there_Å": 0.54, "s_electrons_gained_in_r²SCAN": 0.08, "initial-state_shift_in_r²SCAN_eV": -0.07, "of_which_the_change_from_the_perfect_film_eV": -0.26, "shift_with_the_hole_eV": {"r²SCAN": -0.4, "LAK": -0.45, "HSE06": -0.44}}], "other_atoms_within_4_Å": {"columns": "the atom (and its neighbours), its distance from the defect in Å, its initial-state shift in r²SCAN, and the change in that from the perfect film, in eV", "rows": ["O 146 (Ga3) 1.65 0.04 0.34", "Ga 26 (4 O) 2.26 0.36 -0.30", "Ga 0 (5 O) 2.56 -0.18 0.15", "Zn 66 (5 O, was 4 O) 2.67 -0.50 -0.89", "O 73 (Ga3) 2.82 -0.12 -0.10", "Ga 57 (5 O) 2.92 0.30 0.04", "O 112 (Ga3, was Ga4) 3.06 0.63 -0.29", "O 141 (Ga3) 3.11 0.24 0.46", "O 92 (Ga3) 3.24 -0.12 0.09", "O 147 (Ga4, was Ga3) 3.25 0.14 -0.33", "O 162 (Ga2Zn) 3.25 -0.46 -0.21", "O 94 (Ga3) 3.47 -0.21 0.02", "Ga 9 (4 O) 3.58 -0.01 -0.02", "O 140 (Ga2Zn) 3.58 -0.30 -0.34", "Ga 39 (4 O) 3.66 0.04 0.19", "O 110 (Ga2Zn) 3.69 -0.50 -0.58", "O 121 (Ga3) 3.73 0.02 -0.05", "Ga 7 (4 O) 3.82 -0.67 -0.10", "O 74 (Ga2Zn) 3.82 -0.63 -0.46", "Ga 28 (4 O) 3.98 -0.18 -0.20", "O 156 (Ga3) 3.98 0.06 0.03", "O 149 (Ga2Zn) 3.99 -0.13 0.06"]}, "initial-state_shifts_in_r²SCAN_of_the_cell's_101_O_other_than_a_hydroxyl's": {"mean_change_from_the_perfect_film_of_the_14_within_4_Å_eV": -0.1, "greatest_eV": {"here": 0.8, "at_the_same_sites_in_the_perfect_film": 0.96}, "number_over_+0.8_eV": {"here": 1, "at_the_same_sites_in_the_perfect_film": 2}}, "rough_addition_to_the_shifts_beside_the_defect_if_it_were_alone,_with_no_background_or_free_carriers,_as_a_point_charge_in_the_film's_calculated_static_permittivity_eV": -0.24, "mean_seconds_for_one_hole_on_16_vCPUs,_with_the_last_two_starting_from_r²SCAN's_orbitals": {"the start in PBEsol": 268, "r²SCAN": 354, "LAK": 346, "HSE06": 2901}, "run_times": ["r²SCAN ground state, with core levels and field gradients, in VASP, 2 runs (174 to 175 atoms): 527 to 740 s each on 16 vCPUs (AMD EPYC, Intel Xeon).", "single points with a core hole in r²SCAN, then LAK, then HSE06, in VASP, 3 runs (175 atoms): 3,500 to 4,097 s each on 16 vCPUs (AMD EPYC, Intel Xeon).", "LAK ground state, with core levels and field gradients, in VASP (175 atoms): 558 s on 16 vCPUs (Intel Xeon).", "HSE06 ground state, with core levels and field gradients, in VASP (175 atoms): 3,458 s on 16 vCPUs (AMD EPYC)."]}